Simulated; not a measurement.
{"formula": "KPbMnCl5", "space_group": "C2/c", "property": "Bader charges", "method": {"name": "r²SCAN+U+rVV10 (U = 1.7 eV on Mn), with Bader's analysis of the density", "program": "our DFT code", "known_error": "In our tests on over 100 crystals, our DFT code's and VASP's mean charges of an element differed by 0.01 e in the median, and by about 0.3 e at most, in perchlorates, where our DFT code's match a calculation with all the electrons."}, "notes": ["A Bader charge is not an oxidation state: in a salt it's usually smaller, and in an alloy it also counts how the atoms share the space.", "Our own script averages the atoms' charges, and gives any maximum of the density on a bond between two like atoms of a non-metal or metalloid to those atoms.", "The values leave out spin–orbit coupling.", "The remaining notes are on the crystal's structure and ground state.", "In our tests on five chlorides and bromides, the gap in r²SCAN with a U was up to 1.5 eV too narrow.", "With spin–orbit coupling a gap in r²SCAN+U+rVV10 is usually too narrow, so it needn't be nearer the real one than the gap without.", "r²SCAN+U+rVV10 can choose the wrong magnetic order, or give one to a crystal that really has none."], "values": {"mean_charges_e": {"K": 0.88, "Pb": 1.35, "Mn": 1.42, "Cl": -0.73}, "mean_basin_volumes_Å3": {"K": 22.9, "Pb": 24.3, "Mn": 14.3, "Cl": 36.1}}, "structure": {"cell": {"a": 8.909, "b": 12.293, "c": 9.737, "beta": 112.25}, "sites": [["K", "4e", 0, 0.3575, 0.25], ["Pb", "4a", 0, 0, 0], ["Mn", "4e", 0, 0.6831, 0.25], ["Cl", "4e", 0, 0.1102, 0.25], ["Cl", "8f", 0.1368, 0.2064, 0.6364], ["Cl", "8f", 0.1657, 0.4327, 0.9455]], "relaxed_in": "r²SCAN+U+rVV10 (U = 1.7 eV on Mn)", "starting_structure": "a calculated one from the Alexandria database"}, "ground_state": {"method": "r²SCAN+U+rVV10", "program": "our DFT code", "energy_above_hull_meV_per_atom": 87, "magnetic_order": "antiferromagnetic"}, "run_times": {"this_property": ["Our DFT code, r²SCAN+U+rVV10 single point with Bader charges (16 atoms, 84 k-points, spin-polarised): 93 s on 16 vCPUs (Intel Xeon)."]}}